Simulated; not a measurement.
{"formula": "CoNi", "space_group": "R-3m", "property": "plasma frequency and Fermi velocity", "method": {"name": "r²SCAN", "program": "The DFT code and BoltzTraP2 26.3.1", "known_error": "In our tests on 28 metals, its plasma frequencies missed the measured ones by 13% in the median and were mostly too high, most of all in the magnets Fe and FeSn, at 1.7 and 2.6 times the measured."}, "notes": ["BoltzTraP2 interpolated the bands from 515 irreducible k-points. The sums over the Fermi surface are at 300 K, without spin–orbit coupling. The plasma frequency is Drude's, unscreened. All electrons are taken to have one mean free path λ, which isn't calculated. Correlations that make electrons heavier are left out.", "These are the figures of the magnetic order that is given, and can change much with that order.", "The remaining notes are on the crystal's structure and ground state.", "r²SCAN puts the magnetic metals Cr, Fe and Co too low in energy beside many of their compounds, so one that has been made can seem unstable, most of all where that element is among its competing phases.", "r²SCAN can give a metal moments that are too large, or that the real one lacks, and can choose the wrong order."], "structure": {"cell": {"a": 2.463, "c": 24.215}, "sites": [["Co", "6c", 0, 0, 0.1254], ["Ni", "6c", 0, 0, 0.3752]], "relaxed_in": "r²SCAN", "starting_structure": "a calculated one from the Alexandria database"}, "values": {"plasma_frequency_eV": 6.96, "rms_fermi_velocity_1e5_m_per_s": 4.67, "resistivity_times_mean_free_path_1e-16_ohm_m2": 6.22, "lowest_plasma_frequency_eV": 6.3, "highest_plasma_frequency_eV": 7.27, "resistivity_times_mean_free_path_along_best_axis_1e-16_ohm_m2": 5.48, "resistivity_times_mean_free_path_along_worst_axis_1e-16_ohm_m2": 8.53, "spin_polarisation_of_current_percent": 50}, "ground_state": {"method": "r²SCAN", "program": "dft", "energy_above_hull_meV_per_atom": 35, "magnetic_order": "ferromagnetic"}, "notes_on_the_results": {"notes": ["The plasma frequency is 7.27 eV in the ab plane and 6.30 along c, with a root mean square of 6.96.", "The resistivity times λ is 5.48 × 10⁻¹⁶ Ω m² in the ab plane and 8.53 along c, with a harmonic mean of 6.22.", "The mean plasma frequency is 6.03 eV for the majority spin and 3.48 eV for the minority spin, which add in squares. In these sums the two spins have 0.14 and 0.77 states per eV and atom, with root-mean-square velocities of 10.4 and 2.53 × 10⁵ m/s. With one relaxation time, the current's spin polarisation is 50%, in favour of the majority spin.", "The remaining notes are on the crystal's structure and ground state.", "The crystal lies 35 meV per atom above another structure of this formula, one from our own calculations in space group Pmma."]}, "run_times": {"this_property": ["r²SCAN single point with band energies, 3 runs (4 atoms, 6,272 k-points, spin-polarised): from 17 s (bands at 198 k-points) to 35 s (bands at 320 k-points) on 16 vCPUs, summing to 71 s.", "BoltzTraP2, band interpolation and Boltzmann transport, 2 runs (4 atoms, 11 bands): 25 s (198 irreducible k-points) and 26 s (515 irreducible k-points) on 4 vCPUs (AMD EPYC).", "Together these used 22 vCPU-minutes."]}}